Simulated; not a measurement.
{"formula": "Cu2InAlS4", "space_group": "I-42m", "property": "Raman spectrum", "method": {"name": "harmonic modes at Γ, from force constants, Born charges and Raman tensors by perturbation theory in r²SCAN, with Placzek's formula for a powder's areas at 532 nm and 300 K, off resonance", "program": "The DFT code, with our own scripts for the modes, their symmetries and their areas", "known_error": "In our tests on 40 insulators, half of 110 measured Raman lines were met within 1.4%, and nine in ten within 7%; the line of largest area was the one that is measured strongest in 8 of 10 crystals (whose spectra we took from memory), and no efficiency was set against a measured one."}, "notes": ["Strongest means of largest area. Widths aren't calculated, and a narrow line may stand taller.", "Copper's filled 3d levels lie too high in r²SCAN, which often makes the gap far too narrow, so the electrons' response may be several times too large.", "Stability away from Γ wasn't calculated.", "The remaining notes are on the crystal's structure and ground state.", "r²SCAN puts Cu's and Ag's filled d levels too high, so such a compound's gap is typically 0.6 to 1.1 eV too narrow, and can close."], "caution": "Some of these results are doubtful; see the notes after them.", "structure": {"cell": {"a": 5.416, "c": 10.739}, "sites": [["Cu", "4d", 0, 0.5, 0.25], ["In", "2a", 0, 0, 0], ["Al", "2b", 0, 0, 0.5], ["S", "8i", 0.2325, 0.2325, 0.3689]], "relaxed_in": "r²SCAN", "starting_structure": "a calculated one from the Alexandria database"}, "values": {"lines_allowed_by_symmetry": 14, "strongest_line_cm-1": 313, "strongest_line_percent_of_area": 60, "strongest_line_efficiency_1e-9_per_cm_per_sr": 6400, "total_efficiency_1e-9_per_cm_per_sr": 11000, "lines": [{"frequency_cm-1": 74, "symmetry": "E", "area_percent_of_strongest": "<1", "kinetic_energy_and_motion": "Cu 43%, In 40%, S 15%"}, {"frequency_cm-1": 80, "symmetry": "B1", "area_percent_of_strongest": "<1", "kinetic_energy_and_motion": "Cu 91%"}, {"frequency_cm-1": 104, "symmetry": "B2", "area_percent_of_strongest": 1, "kinetic_energy_and_motion": "In 57%, Cu 17%"}, {"frequency_cm-1": 110, "symmetry": "E", "area_percent_of_strongest": 1, "kinetic_energy_and_motion": "Cu 84%"}, {"frequency_cm-1": 162, "symmetry": "B2", "area_percent_of_strongest": 4, "kinetic_energy_and_motion": "Cu 51%, S 33%, Al 16%; stretches Cu–S"}, {"frequency_cm-1": 193, "symmetry": "E", "area_percent_of_strongest": 13, "kinetic_energy_and_motion": "S 40%, Cu 23%, Al 20%; stretches Cu–S"}, {"frequency_cm-1": 256, "symmetry": "E", "area_percent_of_strongest": 30, "kinetic_energy_and_motion": "S 75%, Cu 16%; stretches Cu–S"}, {"frequency_cm-1": 296, "symmetry": "B1", "area_percent_of_strongest": "<1", "kinetic_energy_and_motion": "S 91%; stretches Cu–S"}, {"frequency_cm-1": 308, "symmetry": "E", "area_percent_of_strongest": 7, "kinetic_energy_and_motion": "S 85%"}, {"frequency_cm-1": 313, "symmetry": "A1", "area_percent_of_strongest": 100, "kinetic_energy_and_motion": "S 100%"}, {"frequency_cm-1": 327, "symmetry": "B2", "area_percent_of_strongest": 2, "kinetic_energy_and_motion": "S 80%"}, {"frequency_cm-1": 344, "symmetry": "A1", "area_percent_of_strongest": 7, "kinetic_energy_and_motion": "S 100%"}, {"frequency_cm-1": 413, "symmetry": "E", "area_percent_of_strongest": "<1", "kinetic_energy_and_motion": "Al 57%, S 43%; stretches Al–S"}, {"frequency_cm-1": 451, "symmetry": "B2", "area_percent_of_strongest": "<1", "kinetic_energy_and_motion": "Al 60%, S 40%; stretches Al–S"}], "optical_modes_by_where_symmetry_allows_them": {"Raman": "2A1 + 2B1", "Raman and infrared": "4B2 + 6E", "neither Raman nor infrared": "A2"}, "mean_electronic_permittivity": 6.86}, "ground_state": {"method": "r²SCAN", "program": "dft", "energy_above_hull_meV_per_atom": 4, "magnetic_order": "none"}, "notes_on_the_results": {"notes": ["With a least direct gap of only 0.89 eV in r²SCAN, the Raman strengths are rough, and in our test a gap of 1.2 eV gave ZnO the wrong strongest line. They grow fast as a gap narrows, so any error in the gap shows in them, and a laser of 2.33 eV that is near the real gap, or above it, gives other strengths, by resonance.", "Polar modes are given at their transverse frequencies, with only the Raman area that is scattered within about 15 cm⁻¹ of those. Their longitudinal and oblique waves scatter at other frequencies, up to 468 cm⁻¹, and are left out of the lines, the total and the shares."]}, "run_times": {"this_property": ["r²SCAN DFPT Γ-point phonons, permittivity and Born charges with their ground state (8 atoms, 147 k-points, 9×9×9 k-mesh for the density and further k-points of its own for the field's response): 49 s on 16 vCPUs (AMD EPYC).", "r²SCAN DFPT Raman tensors and χ⁽²⁾ with their ground state (8 atoms, 5×5×5 k-mesh, 9×9×9 k-mesh for the density and further k-points of its own for the field's response): 3.8 min on 16 vCPUs (AMD EPYC).", "Together these used 74 vCPU-minutes."]}}